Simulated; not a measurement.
{"formula": "ZnCr2S4", "space_group": "Fd-3m", "property": "magnetic ground state among collinear orders", "method": {"name": "r²SCAN", "program": "dft", "known_error": "On insulators without a U in our tests, it told rightly whether a magnet has a net moment or is an antiferromagnet in 124 of 135, missed measured ordered moments by 0.4 μB on average, and gave an order to 9 of 22 that really have none."}, "notes": ["The moments are spins alone, and a site's is that within a sphere whose radius is about 0.4 of its atom's shortest bond."], "caution": "Some of these results are doubtful; see the notes after them.", "values": {"magnetic_order": "ferromagnetic", "kind_of_order_is_decided_in_this_method": true, "net_moment_μB_per_formula_unit": 6.0, "magnetisation_T": 0.56, "site_moments_μB": {"Cr": 2.77, "S": -0.06}, "list_of_orders": [{"order": "parallel spins", "energy_meV_per_magnetic_atom": 0}, {"order": "spins opposed in 1/4 of the Cr–Cr pairs at 3.54 Å and half at 6.13 Å", "energy_meV_per_magnetic_atom": 3.2}, {"order": "spins opposed in 1/3 of the Cr–Cr pairs at 3.54 Å and 2/3 at 6.13 Å", "energy_meV_per_magnetic_atom": 3.5}, {"order": "spins opposed in 2/3 of the Cr–Cr pairs at 3.54 Å and 1/3 at 6.13 Å", "energy_meV_per_magnetic_atom": 17.3}]}, "measured": ["The measured magnetic order is antiferromagnetic, with helical and commensurate orders coexisting, at 2 K, by neutron diffraction, on a powder (Yokaichiya et al., arXiv:0811.3084, 2008).", "A real order can be non-collinear, or repeat over a longer distance than any of the few arrangements that are calculated.", "Measured: saturation moment per atom 0.8571 μB (single crystal, in a saturating field, 1.5 K, pulsed-field magnetisation)."], "structure": {"origin_choice": 2, "cell": {"a": 10.002}, "sites": [["Zn", "8a", 0.125, 0.125, 0.125], ["Cr", "16d", 0.5, 0.5, 0.5], ["S", "32e", 0.2596, 0.2596, 0.2596]], "relaxed_in": "r²SCAN", "starting_structure": "a measured one from the Crystallography Open Database"}, "ground_state": {"method": "r²SCAN", "program": "dft", "energy_above_hull_meV_per_atom": 0}, "notes_on_the_results": {"notes": ["By their coarse meshes of k-points, the list's energies can be several meV off.", "This is the lowest state found from seven collinear starts. The list's distances and energies, per Cr, are from rougher runs with fewer k-points, on the structure relaxed from parallel spins. With the two compared states relaxed and with the full k-points, the best other state lies 1.5 meV per Cr higher. The list leaves out further states, from +19.3 up.", "Without a U, the gap in r²SCAN of a compound with moments on an open d shell can be several times too narrow."]}}